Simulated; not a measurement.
{"formula": "C10H12Cl2N2Si", "space_group": "C2/c", "property": "relaxed structure and formation energy", "method": {"name": "r²SCAN+rVV10", "program": "dft", "known_error": "On molecular and organic crystals with hydrogen in our tests, none with a Hubbard U, it put 14 formation energies 0.1 eV per atom below their measured enthalpies, and made volumes 5% too small, on average. Its competing phases and elements may have used any of our builds. Put on one zero, their energies agreed within 0.13 meV per atom in nine of ten, but about one magnetic run in fifty ended in another state."}, "notes": ["The hull is built from a list of measured and predicted phases of these elements, in the same method. Most of those were relaxed by a learned potential and then loosely by DFT, which in a few left the potential's cell as it was.", "The formation energy leaves out zero-point energy, which matters with so much hydrogen.", "The cohesive energy is relative to free atoms, and not to free molecules.", "An organic compound can lie far above the hull and still keep, since its bonds change only over high barriers.", "The groups are judged by their atoms' distances, and leave out bonds to metals.", "A label such as H1 counts that element's sites, in the structure's order.", "The formation energy is relative to N₂ molecules, H₂ molecules, diamond Si, graphite and Cl₂ molecules.", "Our list of phases has no other structure of this formula, so none was compared.", "In a crystal of molecules, the gap in r²SCAN+rVV10 was typically 35 to 45% narrower than by G₀W₀ in our tests."], "values": {"formation_energy_eV_per_atom": -0.174, "energy_above_hull_meV_per_atom": 236, "cohesive_energy_eV_per_atom": 4.7, "band_gap_eV": 3.64, "gap_is_direct": true, "least_direct_gap_eV": 3.64, "density_g_per_cm3": 1.5, "volume_Å3_per_atom": 10.62, "magnetic_order": "none", "covalent_groups_of_non_metals_per_formula_unit": {"C10H12Cl2N2Si": 1}, "dimensions_of_bonding": 0, "is_polar": false, "nearest_neighbours_Å": {"H–C": 1.08, "N–C": 1.34, "H–Si": 1.49, "Si–Cl": 2.29}, "neighbours": {"N": "2 C at 1.34 Å (120° apart) and 1 Si at 1.96 Å", "H1, H2, H3, H4 and H5": "1 C at 1.08 Å", "H6": "1 Si at 1.49 Å", "Si": "2 H at 1.49 Å (180° apart), 2 N at 1.96 Å (N–Si–N 180°) and 2 Cl at 2.29 Å [SiH₂N₂Cl₂ octahedron]", "C1, C2 and C3": "1 H at 1.08 Å and 2 C at 1.38 to 1.39 Å (C–C–C 119°)", "C4 and C5": "1 H at 1.08 Å, 1 N at 1.34 Å and 1 C at 1.38 Å (N–C–C 122°)", "Cl": "1 Si at 2.29 Å"}, "lowest_mixture_of_other_formulas": [{"formula": "CH4", "space_group": "I-43m", "share_of_atoms": 0.37, "formation_energy_eV_per_atom": -0.258, "structure_is_from": "the Materials Project"}, {"formula": "C", "share_of_atoms": 0.296}, {"formula": "NH4Cl", "space_group": "P-43m", "share_of_atoms": 0.222, "formation_energy_eV_per_atom": -0.706, "structure_is_from": "the Materials Project"}, {"formula": "SiNCl", "space_group": "Pca2_1", "share_of_atoms": 0.111, "formation_energy_eV_per_atom": -1.423, "structure_is_from": "Alexandria"}], "energy_above_that_mixture_meV_per_atom": 236}, "structure": {"cell": {"a": 15.176, "b": 6.177, "c": 14.124, "beta": 119.93}, "sites": [["N", "8f", 0.1809, 0.1218, 0.0725], ["H", "8f", 0.0428, 0.1322, 0.7106], ["H", "8f", 0.0655, 0.3388, 0.574], ["H", "8f", 0.1085, 0.2527, 0.2538], ["H", "8f", 0.1583, 0.1667, 0.4895], ["H", "8f", 0.1981, 0.4002, 0.1599], ["H", "8f", 0.2111, 0.072, 0.9183], ["Si", "4c", 0.25, 0.25, 0], ["C", "8f", 0.0812, 0.0577, 0.6718], ["C", "8f", 0.095, 0.176, 0.5967], ["C", "8f", 0.1178, 0.1533, 0.1961], ["C", "8f", 0.1456, 0.0813, 0.5487], ["C", "8f", 0.1674, 0.2374, 0.1446], ["Cl", "8f", 0.108, 0.4513, 0.8912]], "relaxed_in": "r²SCAN+rVV10", "before_relaxation": {"source": "a measured one from the Crystallography Open Database", "space_group": "C2/c", "cell": {"a": 15.461, "b": 6.166, "c": 14.331, "beta": 118.58}, "sites": [["N", "8f", 0.1809, 0.1224, 0.0719], ["H", "8f", 0.0482, 0.1173, 0.7052], ["H", "8f", 0.068, 0.3151, 0.5772], ["H", "8f", 0.1117, 0.2379, 0.2467], ["H", "8f", 0.153, 0.1611, 0.4969], ["H", "8f", 0.1944, 0.3799, 0.1613], ["H", "8f", 0.217, 0.08, 0.928], ["Si", "4c", 0.25, 0.25, 0], ["C", "8f", 0.0818, 0.0556, 0.6709], ["C", "8f", 0.0939, 0.1725, 0.5958], ["C", "8f", 0.1195, 0.1538, 0.1957], ["C", "8f", 0.1442, 0.0798, 0.548], ["C", "8f", 0.1685, 0.2369, 0.1446], ["Cl", "8f", 0.112, 0.445, 0.892]]}}, "measured": ["Measured at 153 K: a = 15.461 Å, b = 6.166 Å, c = 14.331 Å and β = 118.58° (Journal of the American Chemical Society, 1998; COD 4116846). The relaxed volume is 4.4% smaller. In the measured cell, the relaxed fractional coordinates put every atom but H within 0.07 Å of its measured place, and every H within 0.17 Å. A measured place of H is often rough, above all where it was found with X-rays, which hardly see H and put it too near the atom that it is bonded to."], "notes_on_the_results": {"notes": ["DFT reaches this structure both by itself and after a learned potential has taken the relaxation's first steps. No distortion of lower symmetry was looked for, except any that an order of spins or orbitals brings, so the crystal may be unstable against one.", "The strongest bonds, judged by their lengths, form separate H₁₂SiC₁₀N₂Cl₂ groups, and the shortest contact between those is H–H at 2.09 Å. Between atoms other than H it is C–C at 3.40 Å.", "No moments survive from a start with parallel spins.", "The band gap is direct, at Γ."]}, "run_times": {"relaxation_and_ground_state": ["The learned potential PET-MAD, first guess at the structure, which DFT may not use (54 atoms): 18 s on 4 vCPUs (Intel Xeon).", "r²SCAN+rVV10 single point, 2 runs (54 atoms, spin-polarised): 21 s (25 k-points) and 21 s (24 k-points) on 16 vCPUs (Intel Xeon).", "r²SCAN+rVV10 relaxation, 5 runs (54 atoms): from 14 s (24 k-points, 2 steps) to 47 s (15 k-points, 7 steps) on 16 vCPUs, summing to 2.4 min.", "r²SCAN+rVV10 single point with band energies, 2 runs (54 atoms, 24 k-points): 31 s (bands at 64 k-points) and 52 s (bands at 46 k-points) on 16 vCPUs (Intel Xeon).", "Together these used 73 vCPU-minutes."]}}